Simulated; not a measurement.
{"formula": "La8Ni2Ru", "space_group": "C2/m", "property": "electric field gradients and quadrupole couplings", "method": {"name": "r²SCAN", "program": "our DFT code", "known_error": "In our tests on 74 crystals, none a known magnet or with a U, 83 quadrupole couplings lay typically 10% from the measured ones, but small ones can be far off, and in four salts with nearly degenerate d orbitals Fe's Mössbauer splittings were mostly 1.6 to 3 times too large."}, "notes": ["The gradients are for atoms at rest. Vzz is the tensor's principal value of largest size. A coupling is the size of eQVzz/h, for the isotope's tabulated quadrupole moment Q (Stone, IAEA, INDC(NDS)-0833, 2021). A site's number counts its element's sites in the structure's order.", "The gradient at Ni is less sure than the known error says. In our repeats of gradients over 0.3 × 10²¹ V/m² that passed our other checks, our DFT code's and VASP's sizes differed by over a quarter at 17 of 48 sites of Ni and 12 of 44 of Ir, against 4% of all others."], "caution": "Some of these results are doubtful; see the notes after them.", "structure": {"cell": {"a": 12.977, "b": 7.423, "c": 7.426, "beta": 91.93}, "sites": [["La", "4i", 0.2082, 0, 0.8918], ["La", "4i", 0.2811, 0, 0.4093], ["La", "8j", 0.0333, 0.2585, 0.2606], ["Ni", "4i", 0.0985, 0, 0.5583], ["Ru", "2a", 0, 0, 0]], "relaxed_in": "r²SCAN", "starting_structure": "a calculated one from the Alexandria database"}, "values": {"sites": {"La1": {"Vzz_1e21_V_per_m2": 1.66, "asymmetry": 0.05, "isotope": "139La", "quadrupole_coupling_size_MHz": 8.29, "highest_NQR_line_MHz": 1.78}, "La2": {"Vzz_1e21_V_per_m2": -9.08, "asymmetry": 0.47, "Vzz_axis": "along b", "isotope": "139La", "quadrupole_coupling_size_MHz": 45.2, "highest_NQR_line_MHz": 9.47}, "La3": {"Vzz_1e21_V_per_m2": 7.15, "asymmetry": 0.47, "Vzz_axis": "at 20° to its shortest bond (to Ru)", "isotope": "139La", "quadrupole_coupling_size_MHz": 35.6, "highest_NQR_line_MHz": 7.45}, "Ni": {"Vzz_1e21_V_per_m2": 6.95, "asymmetry": 0.73, "isotope": "61Ni", "quadrupole_coupling_size_MHz": 27.2, "highest_NQR_line_MHz": 14.8}, "Ru": {"Vzz_1e21_V_per_m2": -2.17, "asymmetry": 0.5, "isotope": "101Ru", "quadrupole_coupling_size_MHz": 24.1, "highest_NQR_line_MHz": 6.93}}}, "ground_state": {"method": "r²SCAN", "program": "our DFT code", "energy_above_hull_meV_per_atom": 84, "magnetic_order": "ferromagnetic"}, "notes_on_the_results": {"notes": ["At La1, a coarser mesh of k-points changes the gradient by 23%.", "At La2, a coarser mesh of k-points changes the gradient by 6%.", "At Ni and Ru, a coarser mesh of k-points may change the gradient by up to a quarter, or by 0.04 × 10²¹ V/m² where it is small.", "The gradients are those of the magnetic state, whose order, uneven filling of the orbitals or slight distortion can give a site a gradient or an asymmetry that the structure's symmetry forbids. Where it makes a site's atoms differ, the largest is given. Vzz runs from +1.31 to +1.66 at La1. An NQR line leaves out the hyperfine field of that order, which would split it.", "The remaining notes are on the crystal's structure and ground state.", "DFT often gives a metal weak moments that the real one lacks, so this one's may not be real."]}, "run_times": {"this_property": ["Our DFT code, r²SCAN single point with electric field gradients, 2 runs (11 atoms, spin-polarised): 4.7 min (560 k-points) and 8.6 min (288 k-points) on 16 vCPUs."]}}